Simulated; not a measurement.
{"formula": "CuN3", "space_group": "I4_1/amd", "property": "lattice thermal conductivity", "of": {"temperature_K": 300}, "method": {"name": "harmonic phonons by finite displacements in r²SCAN+rVV10", "program": "Our DFT code for the forces and phonopy 4.13 for the interpolation, with our own scripts for the force constants and sums", "known_error": "In our tests of r²SCAN, 11 of 136 crystals with a measured structure had an imaginary mode, and in 7 crystals whose lowest mode was at 20i to 73i cm⁻¹, VASP's lay within 9 cm⁻¹ of it."}, "notes": ["The remaining notes are on the crystal's structure and ground state.", "r²SCAN makes azides too stable beside N₂. So an azide can seem stable though the real one would release energy by giving off N₂."], "caution": "Some of these results are doubtful; see the notes after them.", "structure": {"origin_choice": 2, "cell": {"a": 7.915, "c": 5.811}, "sites": [["Cu", "8c", 0, 0, 0], ["N", "8d", 0, 0, 0.5], ["N", "16h", 0, 0.0653, 0.6824]], "relaxed_in": "r²SCAN+rVV10", "starting_structure": "a calculated one from the Materials Project"}, "values": {"conductivity_W_per_m_K": null}, "ground_state": {"method": "r²SCAN+rVV10", "program": "our DFT code", "energy_above_hull_meV_per_atom": 598, "magnetic_order": "none"}, "notes_on_the_results": {"notes": ["No conductivity was calculated, since the Boltzmann equation needs every phonon to be real.", "There are imaginary modes at 4 of the 4 wavevectors that were calculated. The lowest calculated mode is 138i cm⁻¹ at Γ. It has 78% of its kinetic energy on N and 22% on Cu, and moves the atoms mostly perpendicular to c. N moves furthest. So the crystal would distort at 0 K, unless zero-point motion prevents it. Heat can make such a structure stable, which harmonic phonons can't show.", "The remaining notes are on the crystal's structure and ground state.", "The crystal's relaxation began in space group I4_1/a with 16 atoms in the primitive cell, and ended within 0.03 Å of the higher symmetry of space group I4_1/amd.", "The crystal's strongest bonds, judged by their lengths, formed chains before its relaxation, and now form a three-dimensional network.", "At its size, the gap in r²SCAN+rVV10 is typically 20 to 40% too narrow, by our tests, and can be under half the real one."]}, "run_times": {"this_property": ["Our DFT code, r²SCAN+rVV10 single point, 37 runs: from 8 s (16 atoms, 128 k-points) to 23 s (32 atoms, 64 k-points) on 16 vCPUs (AMD EPYC), summing to 9.0 min.", "Our DFT code, r²SCAN DFPT permittivity and Born charges with their ground state (16 atoms, 160 k-points, further k-points of its own for the field's response): 93 s on 16 vCPUs (Intel Xeon).", "phonopy, phonon spectrum and thermal properties from given force constants (16 atoms): 6 s on 4 vCPUs (AMD EPYC).", "phonopy, phonon density of states from given force constants (16 atoms): 4 s on 4 vCPUs (AMD EPYC).", "Together these used 2.8 vCPU-hours."]}}